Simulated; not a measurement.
{"material": "amorphous As₁₄Te₅₄S₃₂", "nominal_atomic_percent": {"As": 14.0, "S": 32.0, "Te": 54.0}, "how_its_cells_were_made": "A learned potential (a NEP) cooled 6 melts of about 100 atoms (starting temperature 1200 K) at 0.7 K/ps, under 0.3 GPa, and another, PET-MAD, annealed them. VASP, in r²SCAN+rVV10 without spin, then relaxed each glass's atoms and volume at 0 K. The melts were cooled under a load, which was chosen to bring six trial glasses near their measured densities. So fast a quench leaves more disorder than a real glass has, and the composition may really crystallise or unmix.", "cell": "Number 6 of 6. One cell's values scatter about the glass's.", "atoms_in_the_cell": {"As": 14, "S": 32, "Te": 54}, "structure": {"method": "A learned potential's quench, last relaxed in r²SCAN+rVV10 by our DFT code.", "cubic_cell_side_angstrom": 14.637, "positions_angstrom": {"As": [[0.47, 7.81, 12.96], [12.46, 13.11, 10.32], [11.47, 1.54, 8.91], [1.47, 8.13, 1.37], [11.42, 8.72, 12.24], [12.57, 8.56, 5.56], [14.53, 10.32, 11.22], [9.4, 11.7, 10.27], [11.18, 13.45, 3.16], [10.18, 14.03, 12.53], [7.56, 13.63, 7.63], [8.04, 9.87, 12.71], [11.01, 1.54, 0.97], [11.51, 11.44, 6.07]], "S": [[6.33, 8.3, 12.83], [10.66, 9.43, 6.65], [9.49, 8.65, 0.38], [13.08, 14.6, 8.68], [12.35, 14.6, 12.03], [14.62, 12.42, 10.4], [9.33, 3.12, 0.91], [1.07, 5.94, 11.79], [2.45, 8.4, 13.87], [12.58, 3.21, 10.11], [14.08, 9.44, 7.14], [12.63, 13.24, 1.47], [9.4, 8.81, 11.19], [9.18, 0.18, 6.57], [12.49, 9.55, 10.43], [4.38, 8.65, 2.11], [14.23, 7.18, 0.33], [10.86, 1.07, 3.2], [13.3, 11.31, 7.52], [6.24, 13.07, 5.75], [14.47, 3.25, 9.39], [12.7, 2.99, 1.28], [11.9, 6.55, 11.65], [14.02, 10.84, 13.47], [0.95, 10.33, 1.83], [7.49, 12.92, 4.15], [9.33, 14.0, 10.36], [8.77, 11.79, 7.82], [12.68, 10.57, 4.31], [10.38, 11.83, 12.61], [0.12, 12.71, 13.66], [7.26, 11.37, 11.11]], "Te": [[11.04, 10.32, 1.18], [13.0, 5.08, 4.42], [3.68, 5.22, 3.69], [0.36, 6.96, 9.66], [5.25, 10.65, 8.97], [4.21, 10.05, 3.98], [5.15, 4.68, 6.05], [3.8, 1.92, 5.46], [4.4, 12.57, 2.52], [1.05, 1.32, 10.31], [0.31, 7.24, 4.14], [8.02, 2.23, 6.02], [14.05, 13.7, 5.12], [9.2, 3.46, 11.52], [8.72, 3.88, 8.15], [5.69, 3.71, 2.46], [0.88, 1.47, 14.02], [7.17, 6.25, 11.78], [5.12, 4.58, 14.5], [1.3, 10.16, 4.19], [8.32, 9.49, 3.95], [9.35, 12.59, 1.36], [6.99, 8.69, 8.18], [13.18, 3.31, 13.59], [2.86, 14.09, 4.33], [12.69, 5.93, 7.19], [7.26, 8.71, 1.54], [3.29, 11.06, 11.73], [11.84, 2.34, 6.42], [5.72, 6.56, 9.44], [5.52, 0.52, 1.03], [7.65, 0.38, 2.88], [3.43, 13.53, 10.43], [1.74, 2.68, 1.72], [2.54, 12.49, 13.96], [10.8, 5.24, 13.38], [0.2, 13.92, 2.49], [11.16, 6.66, 3.09], [6.43, 13.41, 13.61], [2.57, 13.16, 7.7], [2.85, 2.47, 12.06], [5.69, 11.0, 0.03], [4.45, 0.67, 7.94], [2.46, 5.06, 0.56], [1.83, 5.51, 7.9], [14.44, 1.69, 5.93], [2.84, 10.09, 7.6], [8.71, 5.35, 3.18], [4.84, 3.15, 9.75], [9.96, 6.16, 7.2], [7.82, 2.39, 13.71], [6.91, 1.57, 10.66], [7.28, 7.07, 4.9], [3.68, 7.33, 6.79]]}}, "density": {"method": "The volume that VASP's r²SCAN+rVV10 gave after the learned potential's quench.", "known_error": "It was about 4% under the measured density in 32 chalcogenide glasses and films.", "g_per_cm3": 4.75}, "thermal_conductivity": {"method": "Calculated by the harmonic theory of Allen and Feldman, in r²SCAN+rVV10 without spin, by our plane-wave PAW DFT code. That relaxed the cell's atoms again at its volume, to 0.003 eV/Å, and found its force constants by perturbation theory, at 300 eV and Γ. They were interpolated to 4×4×4 wavevectors. The long-ranged forces of the Born charges are left out in this cell, where the filled and empty levels at that k-point, which may be a defect's, lie within 0.5 eV, and the levels there are smeared by 0.05 eV. A mode's diffusivity sums its couplings to the others by the heat flux, and we gave that sum's delta function a Gaussian's standard deviation of 0.35 meV, which is four spacings of the lower half of the modes. The modes have Bose–Einstein statistics, and the structure is frozen at every temperature. Anharmonicity, the long free paths of sound waves, any electrons' heat and a film's interfaces are left out.", "known_error": "It usually reads low, and it failed its check on changes. For about 35 chalcogenide glasses and films at room temperature, it gave a median of about 0.75 of the measured value, and 0.6 to 1.15 for eight in ten. Most bulk selenides read about 0.7, as did Ge₂Sb₂Te₅, the best-measured film, while one laboratory's films and two Te-rich glasses mostly read high. It followed the changes among bulk Ge–Ga–Se glasses, but among like tellurides it did worse than assuming none. Other temperatures are unchecked, and many such glasses soften or crystallise below 600 K.", "at_300_k_w_per_m_k": 0.141, "along_x_y_and_z_at_300_k_w_per_m_k": [0.13, 0.158, 0.135], "by_temperature_w_per_m_k": {"100 K": 0.132, "150 K": 0.137, "200 K": 0.139, "250 K": 0.14, "300 K": 0.141, "400 K": 0.142, "500 K": 0.142, "600 K": 0.142}}, "run_times": ["r²SCAN+rVV10 relaxation, perturbation theory and Allen–Feldman sums in our DFT code (100 atoms): 1,188 s on 16 vCPUs (AMD EPYC)."]}